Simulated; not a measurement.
{"formula": "SrTiO3", "space_group": "I4/mcm", "property": "point defect", "of": {"defect": "Li on Sr's site"}, "method": {"name": "DD-RSH-CAM supercell at one k-point, with the atoms held where r²SCAN left them after a search in PBEsol, and corrected for its size", "program": "VASP 6.6.1, with our DFT code for the band gap and the permittivities, and pydefect 0.10.1 for the correction", "known_error": "Four deep acceptors' levels were 0.4 to 1.2 eV deeper than measured."}, "notes": ["Charges from +1 to −1 were calculated, in a supercell of 60 atoms whose images lie 9.6 Å apart. There, at one mean-value k-point, away from Γ, VASP relaxed eight defect structures with PBEsol, and then, with r²SCAN, the best at each charge that the defect held. A relaxation stops, often at its first step in the second functional, once it is predicted to gain under 4 meV more in the first or 8 meV in the second, and that gain is counted. One that runs out of steps may have up to 50 meV left. The size correction (after Kumagai and Oba) uses a static permittivity taken as over 200. In our DFT code's perturbation theory with r²SCAN a polar vibration is imaginary, at 88i cm⁻¹, so the crystal has no static permittivity of its own, and that vibration is taken as real and very soft.", "VASP then ran DD-RSH-CAM on three of the defect's structures and on the perfect cell, with the atoms held. Those are the states that were stable in r²SCAN or might become so, and the hybrid hasn't tested any other charge. The valence-band top is the perfect cell's highest level, moved by r²SCAN's step from its k-point to the true top, and the gap of 4.3 eV is DD-RSH-CAM's by our DFT code. DD-RSH-CAM's share of exact exchange falls from 100% at short range to 18% at long range, which is the inverse of the crystal's electronic permittivity, and is half way between at 0.3 Å. Where a band edge is made of d levels whose shell isn't full, DD-RSH-CAM's gap can be far too wide: by 1 to 3 eV in the monoxides from MnO to NiO (Liu et al., 2020, J. Phys.: Condens. Matter 32, 015502). In our tests it is 0.7 eV too wide in TiO₂, whose shell is empty, and in LiCoO₂, whose cobalt has no moment, it is 6.5 eV where HSE06 gives 4.2.", "The remaining notes are on the crystal's structure and ground state.", "The gap in r²SCAN is typically 20 to 30% too narrow, by our tests."], "caution": "Some of these results are doubtful; see the notes after them.", "structure": {"cell": {"a": 5.518, "c": 7.827}, "sites": [["Sr", "4b", 0, 0.5, 0.25], ["Ti", "4c", 0, 0, 0], ["O", "4a", 0, 0, 0.25], ["O", "8h", 0.2333, 0.7333, 0]], "relaxed_in": "r²SCAN", "starting_structure": "a calculated one from the Materials Project"}, "values": {"host_band_gap_eV": 4.31, "stable_charges": [1, -1], "transition_levels": [{"charges": "+1/-1", "above_valence_band_eV": 1.15, "below_conduction_band_eV": 3.17}]}, "ground_state": {"method": "r²SCAN", "program": "our DFT code", "energy_above_hull_meV_per_atom": 0, "magnetic_order": "none"}, "notes_on_the_results": {"notes": ["By its imaginary polar vibration the perfect crystal would distort at 0 K, and these numbers are for the undistorted form.", "As the Fermi level rises through the gap, the defect's charge goes from +1 to −1. (+1/−1) lies 1.15 eV above the valence-band top and 3.17 eV below the conduction-band bottom. It takes more than one electron at once (negative U), and there the charge 0 lies 0.24 eV higher.", "Counting from the valence-band top, the study from r²SCAN's energies, in HSE06's gap of 3.4 eV, has (+1/−1) at 0.52 eV. That puts (+1/−1) 2.87 eV below HSE06's conduction-band bottom.", "At a charge of −1, it has 6 O at 2.06 to 2.83 Å, where Sr had 12 O at 2.67 to 2.86 Å (of which 6 O are now 3.09 to 3.59 Å away), and lies 0.9 Å off the site. At a charge of +1, it has 7 O at 2.01 to 2.89 Å, where Sr had 12 O at 2.67 to 2.86 Å (of which 5 O are now 3.01 to 3.57 Å away), and lies 0.7 Å off the site, and one O atom has moved 1.4 Å off its site.", "At a charge of 0, DD-RSH-CAM leaves a force of 1.4 eV/Å, net of any in the perfect cell, on an atom of a localised state that misses being stable by 0.24 eV, so that state might gain up to some tenths of an eV by relaxing.", "Places off the site weren't searched at a charge of −1, and so small an ion may lie lower at one. This Li has no valence electron left to give once the defect's charge is −1, so at +1 the further holes are on the host's atoms, some of which may have formed a new bond. Only the nearest neighbours are listed, so longer bonds may be left out."]}, "run_times": {"this_property": ["Our DFT code, r²SCAN DFPT permittivity and Born charges with their ground state (10 atoms, 5×5×5 k-mesh, further k-points of its own for the field's response): 9 s on 16 vCPUs (AMD EPYC).", "Our DFT code, RPA@r²SCAN dielectric matrix at one q-point with its ground state (10 atoms, 4 k-points, 1,070 empty bands, 150 eV screening cutoff): 11 s on 16 vCPUs (AMD EPYC).", "Our DFT code, DD-RSH-CAM single point (10 atoms, 75 k-points): 15 s on 16 vCPUs (AMD EPYC).", "Our DFT code, DD-RSH-CAM's screened stand-in single point with band energies (10 atoms, 75 k-points, bands at 3 k-points): 39 s on 16 vCPUs (AMD EPYC).", "Our DFT code, r²SCAN single point, 2 runs (10 atoms): 5 s (75 k-points) and 8 s (7×7×7 k-mesh) on 4 vCPUs (AMD EPYC).", "Our DFT code, HSE06 single point with band energies (10 atoms, 75 k-points, bands at 3 k-points): 20 s on 16 vCPUs (AMD EPYC).", "Our DFT code, r²SCAN single point with band energies (10 atoms, 6×6×6 k-mesh, bands at 4 k-points): 7 s on 4 vCPUs (AMD EPYC).", "Our DFT code, r²SCAN DFPT Γ-point phonons, permittivity and Born charges with their ground state (10 atoms, 5×5×5 k-mesh, further k-points of its own for the field's response): 16 s on 16 vCPUs (AMD EPYC).", "pydefect, finite-size charge corrections, 18 runs: 2 to 4 s each on 4 vCPUs (AMD EPYC), summing to 45 s.", "Its runs, timed or not, include those on the perfect crystal, and the semilocal search for the defect's structures."]}}